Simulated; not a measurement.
{"formula": "Zr2MnNi3", "space_group": "P6_3/mmc", "property": "plasma frequency and Fermi velocity", "method": {"name": "r²SCAN", "program": "The DFT code and BoltzTraP2 26.3.1", "known_error": "In our tests on 28 metals, its plasma frequencies missed the measured ones by 13% in the median and were mostly too high, most of all in the magnets Fe and FeSn, at 1.7 and 2.6 times the measured."}, "notes": ["BoltzTraP2 interpolated the bands from 5016 irreducible k-points. The sums over the Fermi surface are at 300 K, without spin–orbit coupling, averaged over magnetic domains. The plasma frequency is Drude's, unscreened. All electrons are taken to have one mean free path λ, which isn't calculated. Correlations that make electrons heavier are left out.", "These are the figures of the magnetic order that is given, and can change much with that order.", "The remaining notes are on the crystal's structure and ground state.", "r²SCAN can give a metal moments that are too large, or that the real one lacks, and can choose the wrong order."], "values": {"plasma_frequency_eV": 1.97, "rms_fermi_velocity_1e5_m_per_s": 1.55, "resistivity_times_mean_free_path_1e-16_ohm_m2": 21.9, "lowest_plasma_frequency_eV": 1.92, "highest_plasma_frequency_eV": 2.06, "resistivity_times_mean_free_path_along_best_axis_1e-16_ohm_m2": 19.7, "resistivity_times_mean_free_path_along_worst_axis_1e-16_ohm_m2": 23.1}, "structure": {"cell": {"a": 5.001, "c": 7.987}, "sites": [["Zr", "4f", "1/3", "2/3", 0.0615], ["Mn", "2a", 0, 0, 0], ["Ni", "6h", 0.8309, 0.6618, 0.25]], "relaxed_in": "r²SCAN", "starting_structure": "a calculated one from the Alexandria database"}, "ground_state": {"method": "r²SCAN", "program": "dft", "energy_above_hull_meV_per_atom": 47, "magnetic_order": "antiferromagnetic"}, "notes_on_the_results": {"notes": ["The plasma frequency is 1.92 eV in the ab plane and 2.06 along c, with a root mean square of 1.97. On their own k-mesh, these sums have 0.89 states per eV and atom at the Fermi level.", "The resistivity times λ is 23.1 × 10⁻¹⁶ Ω m² in the ab plane and 19.7 along c, with a harmonic mean of 21.9."]}, "run_times": {"this_property": ["r²SCAN single point with band energies, 49 runs (24 atoms, 300 k-points, spin-polarised): from 75 s (bands at 117 k-points) to 5.0 min (bands at 228 k-points) on 16 vCPUs, summing to 1.8 h.", "BoltzTraP2, band interpolation and Boltzmann transport, 5 runs (24 atoms): from 6 s (32 bands, 52 irreducible k-points) to 26 s (34 bands, 1,840 irreducible k-points) on 4 vCPUs (Intel Xeon), summing to 55 s.", "BoltzTraP2, band interpolation and Boltzmann transport (24 atoms, 34 bands, 5,016 irreducible k-points): 1.8 min on 32 vCPUs (AMD EPYC).", "Together these used 29 vCPU-hours."]}}